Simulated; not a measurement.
{"formula": "MnF2", "space_group": "P4_2/mnm", "property": "relaxed structure and ground state", "method": {"name": "LDA", "program": "dft", "in_general": "The crystal is relaxed with density functional theory in a plane-wave PAW code, using LDA, the local density approximation, with spin. DFT starts from a learned potential's guess (PET-MAD or PET-OMat) where that lies near the starting structure, and from the starting structure too where the guess goes far. A few collinear magnetic orders are tried wherever a moment survives, and the relaxation keeps the starting symmetry unless such an order lowers it. All this is at 0 K, for perfectly ordered crystals, without zero-point energy, spin–orbit coupling, a Hubbard U or long-range dispersion forces.", "caveats": ["Its PAW files were made for PBE, and in tests two programs' LDA formation energies typically differed by 0.01 eV per atom, and by 0.02 in oxides."]}, "values": {"volume_Å3_per_atom": 12.17, "density_g_per_cm3": 4.23, "formation_energy_eV_per_atom": -2.247, "band_gap_eV": 1.7, "least_direct_gap_eV": 1.85, "magnetic_order": "antiferromagnetic", "net_spin_moment_μB_per_formula_unit": 0.0, "largest_atomic_spin_moment_μB": 4.01}, "structure": {"cell": {"a": 4.766, "c": 3.216}, "sites": [["Mn", "2a", 0, 0, 0], ["F", "4f", 0.3021, 0.3021, 0]], "relaxed_in": "LDA", "starting_structure": "a measured one from the Crystallography Open Database", "before_relaxation": {"space_group": "P4_2/mnm", "cell": {"a": 4.874, "c": 3.311}, "sites": [["Mn", "2a", 0, 0, 0], ["F", "4f", 0.3053, 0.3053, 0]]}}, "measured": ["Measured at an unlisted temperature: a = 4.874 Å and c = 3.311 Å (Baur and Khan, Acta Crystallographica B, 1971; COD 9007535). The relaxed volume is 7.1% smaller. In the measured cell, the relaxed fractional coordinates put every atom within 0.03 Å of its measured place."], "notes_on_the_results": {"notes": ["Relaxed MnF₂: space group P4_2/mnm, 6 atoms in the primitive cell, 12.17 Å³ per atom, 4.23 g/cm³", "Neighbours: Mn has 6 F (2 at 2.04 and 4 at 2.09 Å) [MnF₆ octahedron, angles 79 to 101°]. F has 3 Mn (1 at 2.04 and 2 at 2.09 Å). The shortest Mn–Mn distance is 3.22 Å.", "Formation energy: −2.247 eV per atom, from α-Mn (space group I-43m) and F₂ molecules.", "Magnetism: antiferromagnetic, with no net moment. Spins are parallel out to 3.22 Å, and opposed in all of the Mn–Mn pairs at 3.73 Å and in none at 4.77 Å. The spins form alternating (100) layers, 2.4 Å apart. The moments within atomic spheres, whose radii are about 0.4 of each atom's shortest bond and so grow with it, are Mn ±4.01, F ±0.03 μB.", "This is the lowest state found from nine collinear starts. On the structure relaxed from parallel spins, rougher runs with fewer k-points give the states these energies in meV per Mn, by the share of Mn–Mn pairs that are opposed: this order (none at 3.25 Å, all at 3.75 Å and none at 4.78 Å), −88; half at 3.25 Å, 3/4 at 3.75 Å and none at 4.78 Å, −72; all at 3.25 Å, half at 3.75 Å and none at 4.78 Å, −55; all at 3.25 Å, half at 3.75 Å and half at 4.78 Å, −54; parallel, 0. With each relaxed and with the full k-points, this state lies 94 meV per Mn below parallel spins. The list leaves out further states, from −54 up.", "Band gap (LDA): 1.70 eV, indirect, from a point near k = (0.33, 0.33, 0.5) to Γ. The least direct gap is 1.85 eV, at Γ. Here k is in the reciprocal axes of the conventional cell."]}, "run_times": {"this_calculation": ["LDA single point, 15 runs (spin-polarised): from 3 s (6 atoms, 144 k-points, light settings) to 28 s (24 atoms, 36 k-points, light settings) on 4 vCPUs (Intel Xeon), summing to 2.5 min.", "LDA relaxation, 2 runs (6 atoms, spin-polarised, 6 steps): 13 s (175 k-points) and 22 s (216 k-points) on 4 vCPUs (Intel Xeon).", "LDA single point with band energies, 3 runs (6 atoms, 504 k-points, spin-polarised): from 8 s (bands at 26 k-points) to 14 s (bands at 143 k-points) on 4 vCPUs (Intel Xeon), summing to 31 s.", "Together these used 14 vCPU-minutes."]}}